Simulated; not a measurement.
{"formula": "Mg3Rh2Cu", "space_group": "Cmmm", "property": "plasma frequency and Fermi velocity", "method": {"name": "r²SCAN", "program": "The DFT code and BoltzTraP2 26.3.1", "known_error": "In our tests on 28 metals, its plasma frequencies missed the measured ones by 13% in the median and were mostly too high, most of all in the magnets Fe and FeSn, at 1.7 and 2.6 times the measured."}, "notes": ["BoltzTraP2 interpolated the bands from 908 irreducible k-points. The sums over the Fermi surface are at 300 K, without spin–orbit coupling. The plasma frequency is Drude's, unscreened. All electrons are taken to have one mean free path λ, which isn't calculated. Correlations that make electrons heavier are left out."], "structure": {"cell": {"a": 4.292, "b": 12.923, "c": 3.197}, "sites": [["Mg", "2a", 0, 0, 0], ["Mg", "4i", 0, 0.3279, 0], ["Rh", "4j", 0, 0.1596, 0.5], ["Cu", "2c", 0.5, 0, 0.5]], "relaxed_in": "r²SCAN", "starting_structure": "a calculated one from the Alexandria database"}, "values": {"plasma_frequency_eV": 4.92, "rms_fermi_velocity_1e5_m_per_s": 8.3, "resistivity_times_mean_free_path_1e-16_ohm_m2": 17.6, "lowest_plasma_frequency_eV": 3.97, "highest_plasma_frequency_eV": 5.38, "resistivity_times_mean_free_path_along_best_axis_1e-16_ohm_m2": 15.2, "resistivity_times_mean_free_path_along_worst_axis_1e-16_ohm_m2": 25.6}, "ground_state": {"method": "r²SCAN", "program": "dft", "energy_above_hull_meV_per_atom": 0, "magnetic_order": "none"}, "notes_on_the_results": {"notes": ["The plasma frequency is 5.38 eV along b, 5.27 along a and 3.97 along c, with a root mean square of 4.92. On their own k-mesh, these sums have 0.20 states per eV and atom at the Fermi level.", "The resistivity times λ is 15.2 × 10⁻¹⁶ Ω m² along b, 15.3 along a and 25.6 along c, with a harmonic mean of 17.6."]}, "run_times": {"this_property": ["r²SCAN single point with band energies, 3 runs (6 atoms, 480 k-points): from 22 s (bands at 152 k-points) to 28 s (bands at 320 k-points) on 4 vCPUs (AMD EPYC), summing to 74 s.", "r²SCAN single point with band energies, 2 runs (6 atoms, 480 k-points): 10 s (bands at 375 k-points) and 15 s (bands at 908 k-points) on 16 vCPUs (AMD EPYC).", "BoltzTraP2, band interpolation and Boltzmann transport, 3 runs (6 atoms): from 11 s (4 bands, 152 irreducible k-points) to 16 s (5 bands, 908 irreducible k-points) on 4 vCPUs (AMD EPYC), summing to 42 s.", "Together these used 14 vCPU-minutes."]}}